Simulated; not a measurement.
{"formula": "CdCo4O8", "space_group": "C2/m", "property": "orbital make-up of the electronic states", "method": {"name": "r²SCAN+U (U = 2.3 eV on Co), with Löwdin's projections of the states", "program": "our DFT code", "known_error": "In our tests on eleven compounds of Cr to Ni, VASP's U, which acts on other orbitals than our DFT code's, gave the d states 1 to 9 points more of the valence edge, in one made the lowest empty state another band's, and moved the d states' centre up by up to 0.4 eV and the anion's p down by up to 0.6 in the five where those were compared, while another choice of orbitals often changes a share by 10 to 60% of itself."}, "notes": ["Our DFT code projects the states on free atoms' orbitals, made orthogonal by Löwdin's method, and our own script averages over energy, so counts and shares are approximate.", "A shell's centre is the mean energy of the middle 80% of its filled states, over all its element's atoms, and its marks are the means around their 10% and 90% points. Its count includes its share of the bonds, so a formally empty shell has one too.", "What a shell has below the lowest energy that is counted, as in the 2s bands of N, O and F, is left out, so its count can be short.", "In our tests against measurement (in arXiv:1505.05245 and arXiv:2007.11150), r²SCAN put the d states of Zn and Cd 1.6 to 3.2 eV too high.", "Energies are from the valence-band top, and states are counted down to −12 eV, or −17 for Cd 4d. A shell may have gaps between its marks, so its centre is a mean and needn't be a level. Weight in a distant band can pull a mark far out, and the centre too.", "The U lowers the filled states of the shell that it acts on and raises the empty ones, so these figures depend on its size.", "The shares of the highest filled and the lowest empty state are means over any states that are degenerate with them. Those within 0.3 eV can differ, since a flatter band nearby can outweigh that state.", "The rest of the states lies in shells that aren't named, such as most elements' outer s, or in no orbital, as between the atoms. Most metals' empty p shells aren't projected on, so their neighbours' counts and shares take in part of that weight.", "The remaining notes are on the crystal's structure and ground state.", "In our tests on oxides, the gap in r²SCAN with a U missed measured ones by 0.5 eV on average, and was about as often too wide as too narrow.", "r²SCAN+U can choose the wrong magnetic order, or give one to a crystal that really has none.", "With a U, an order of the d orbitals can distort a crystal far more than it really does."], "caution": "The crystal's structure or ground state is in some doubt; see the notes after the results.", "values": {"filled_shells": {"Cd 4d": {"electrons_per_atom": 9.9, "centre_eV": -6.93, "lower_mark_eV": -7.4, "upper_mark_eV": -5.0}, "Co 3d": {"electrons_per_atom": 7.0, "centre_eV": -2.83, "lower_mark_eV": -5.9, "upper_mark_eV": -0.6}, "O 2p": {"electrons_per_atom": 4.9, "centre_eV": -3.26, "lower_mark_eV": -6.0, "upper_mark_eV": -0.8}}, "shares_within_0.3_eV_of_the_valence_band_top_percent": {"Co 3d": 56, "O 2p": 42, "the rest": 1}, "shares_within_0.3_eV_of_the_conduction_band_bottom_percent": {"Co 3d": 81, "O 2p": 17, "the rest": 2}, "shares_of_the_highest_filled_state_percent": {"Co 3d": 56, "O 2p": 43, "the rest": 1}, "shares_of_the_lowest_empty_state_percent": {"Co 3d": 88, "O 2p": 9, "the rest": 3}}, "structure": {"cell": {"a": 9.708, "b": 5.611, "c": 6.225, "beta": 120.16}, "sites": [["Cd", "2a", 0, 0, 0], ["Co", "2c", 0, 0, 0.5], ["Co", "2d", 0, 0.5, 0.5], ["Co", "4f", 0.25, 0.25, 0.5], ["O", "4i", 0.2259, 0, 0.6739], ["O", "4i", 0.2718, 0, 0.3164], ["O", "8j", 0.028, 0.2473, 0.3177]], "relaxed_in": "r²SCAN+U (U = 2.3 eV on Co)", "starting_structure": "a calculated one from the Alexandria database"}, "ground_state": {"method": "r²SCAN+U", "program": "our DFT code", "energy_above_hull_meV_per_atom": 63, "magnetic_order": "antiferromagnetic"}, "notes_on_the_results": {"notes": ["The remaining notes are on the crystal's structure and ground state.", "The crystal's relaxation began in space group R-3m with 13 atoms in the primitive cell, and didn't keep that symmetry.", "The electrons with a U may settle in several states, and this is the lowest that a search found in this cell."]}, "run_times": {"this_property": ["Our DFT code, r²SCAN+U single point with density of states (13 atoms, 180 k-points, 1,584-point k-mesh for the density of states, spin-polarised): 1.9 min on 16 vCPUs (AMD EPYC)."]}}